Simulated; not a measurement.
{"reaction": "[MoCl4]2 → 2 MoCl4", "what": "Splitting the dimer of molybdenum tetrachloride, in the gas", "about": "Each species is calculated as one uncharged molecule in vacuum, in its lowest form found, whatever its form in a real solid, liquid or vapour. Molecules are chosen to fill series, and some have never been made.", "series": ["Splitting the dimer of MCl4, in the gas", "Splitting the dimer of MoZ4, in the gas"], "method": {"program": "The DFT code, in Gaussian basis sets, with all electrons and scalar relativity (X2C).", "structures": "Shapes, conformers and spins were searched with the learned potential OrbMol-v2. The lowest few of each spin were then relaxed in PBE0-D3(BJ), which also gave the harmonic vibrations. That used x2c-TZVPPall on C and H, and the energies' basis on other atoms.", "energies": "Single points on those structures, each with a search for lower electronic states, in x2c-TZVPPall (quadruple zeta from K on) with added diffuse functions, and with no counterpoise correction. Open shells are unrestricted, and so is a singlet where that lowers it. Each species has the spin that is lowest in ωB97M-V, which is the main method. ωB97M(2) is a double hybrid. Its second-order term can fail badly for a partly filled d shell, above all in the first row.", "CCSD(T)": "On restricted Hartree–Fock orbitals, in x2c-TZVPPall, plus MP2's change on going to x2c-QZVPPall with added diffuse functions. Hf to Hg instead have cc-pwCVTZ-PP and cc-pwCVQZ-PP, with core potentials. The valence is correlated, with any shells just under it, and the rest is frozen. It isn't extrapolated to a complete basis.", "thermal_terms": "An ideal gas at 1 bar, of rigid rotors with PBE0-D3(BJ)'s unscaled harmonic vibrations. The entropy of modes under about 100 cm⁻¹ is damped by Grimme's formula. Only one conformer counts, so entropies and free energies of floppy molecules are rough. All the methods share these terms, and the spin–orbit shift.", "charges_and_bond_orders": "Intrinsic charges and spin populations come from the DFT code's own form of intrinsic atomic orbitals, and bond orders are Wiberg–Mayer indices in similar orbitals.", "spin_orbit_coupling": "Its shift is that of self-consistent two-component PBE0, in a triple-zeta basis with spin–orbit core potentials on heavy atoms. A light degenerate radical has its first-order lowering instead, and a free F, Cl or Br atom has its hydride's shift plus that lowering (an atom's from the DFT code's built-in PBE atom)."}, "check_against_measurements": "This reaction counts as unchecked, as the check had too few cases like it. On 20 measured enthalpies of splitting dimers (halides of Li, Na, K, Al, Ga, In, Sn and Fe, and Al2Me6), ωB97M-V is off by a mean of 5 kJ/mol (3.1%), and passes the marks that were set beforehand.", "check_of_the_search": "Of 139 random reactions that were searched again, with 2.5 times the effort and other random starts, 0 of 263 species and 2 of 32 saddles came out over 4 kJ/mol lower. The largest fall in a barrier was 41 kJ/mol (13%). The reaction enthalpies moved by a mean of 0.1 kJ/mol (0.04%). That leaves out 1 whose repeat hadn't ended.", "doubts": ["Some of these results are doubtful; see the notes after them."], "products_less_reactants": {"enthalpy_at_298_K_kJ_per_mol": {"ωB97M-V": 48.9, "PBE0-D3(BJ)": 47.9, "r²SCAN-D4": 39.1, "ωB97M(2)": 58.5, "CCSD(T)": 54.7}, "agreement": "The 5 values agree on its sign. They span 19 kJ/mol, or 39% of ωB97M-V's.", "its_parts_kJ_per_mol": {"ωB97M-V electronic energy": 54.0, "spin–orbit shift": 0.0, "PBE0-D3(BJ) zero-point energy": -4.1, "heating to 298 K": -1.0}, "PBE0-D3(BJ)_entropy_at_298_K_J_per_mol_K": 170, "ωB97M-V_Gibbs_energy_at_1_bar_kJ_per_mol": {"298 K": -2, "500 K": -37, "700 K": -71}, "D3(BJ)_dispersion's_part_of_PBE0's_value_kJ_per_mol": 29.5}, "ceilings_on_the_rate": {"method": "A rough ceiling, as no path was searched: the equilibrium constant, times the rate at which the two products would rejoin if every collision of hard spheres 5 Å across did so, and at most kT/h. A barrier to rejoining, a change of spin or the need to line up makes the real rate lower, perhaps by powers of ten. It's the forward rate alone, in the high-pressure limit, so a small molecule at a reactor's pressure can be far slower, and a surface far faster. The rates aren't checked against measurements, and an error of 10 kJ/mol changes one 8-fold at 300 °C. The methods share their entropies, whose error can be tenfold too, and isn't in the spread.", "200 °C": {"log10_of_the_rate_per_s": {"ωB97M-V": 12.8, "PBE0-D3(BJ)": 12.9, "r²SCAN-D4": 13.0, "ωB97M(2)": 11.7, "CCSD(T)": 12.2}, "spread_across_methods_in_powers_of_ten": 1.3, "at the cap that kT/h sets": ["r²SCAN-D4"], "in_ωB97M-V": {"set_by": "the products' parting", "ΔH_kJ_per_mol": 46, "log10_of_the_prefactor_of_exp(−ΔH/RT)_per_s": 17.9}}, "300 °C": {"log10_of_the_rate_per_s": {"ωB97M-V": 13.1, "PBE0-D3(BJ)": 13.1, "r²SCAN-D4": 13.1, "ωB97M(2)": 12.8, "CCSD(T)": 13.1}, "spread_across_methods_in_powers_of_ten": 0.2, "at the cap that kT/h sets": ["ωB97M-V", "PBE0-D3(BJ)", "r²SCAN-D4", "CCSD(T)"]}, "400 °C": "In every method it's at the cap that kT/h sets, 10^13.1 per s, so the energies don't limit it."}, "species": [{"species": "[MoCl4]2", "name": "molybdenum tetrachloride dimer", "formula": "Cl8Mo2", "spin": "quintet", "⟨S²⟩_in_ωB97M-V": 6.024, "spins_tried": ["singlet", "quintet"], "electronic_energies_of_other_low_spins_over_this_one_kJ_per_mol": {"broken-symmetry singlet (a mixture of spins, with ⟨S²⟩ = 2.02 in ωB97M-V)": {"ωB97M-V": 1.6, "PBE0-D3(BJ)": 2.0, "r²SCAN-D4": 2.6, "ωB97M(2)": 1.6}}, "starts_relaxed": {"by the learned potential": 54, "by DFT, until clearly higher": 7}, "in_PBE0-D3(BJ)": {"bonds_to_the_centre": [{"ligand": "Cl", "count": 4, "distances_Å": {"Mo–Cl": 2.228}, "bond_order": 1.03, "relaxed_force_constant_N_per_m": 270, "ligand's_intrinsic_charge_e": -0.26}, {"ligand": "Cl", "count": 2, "binds": "bridging", "distances_Å": {"Mo–Cl": [2.313, 2.628]}, "sum_of_those_bonds'_orders": 1.02, "ligand's_intrinsic_charge_e": -0.27}, {"ligand": "Cl", "count": 2, "distances_Å": {"Mo–Cl": 2.257}, "bond_order": 0.96, "relaxed_force_constant_N_per_m": 242, "ligand's_intrinsic_charge_e": -0.32}], "angles_degrees": {"Cl–Mo–Cl": [80, 85, 93, 98, 117, 120, 173]}, "distance_between_the_centres_Å": 3.786, "bond_order_between_the_centres": 0.02, "centre's_charge_e": {"intrinsic": 1.1, "Bader": 1.88}, "centre's_intrinsic_spin_population": 1.78, "dipole_moment_D": 0.02, "highest_filled_level_eV": -7.55, "orbital_gap_eV": 3.42, "zero_point_energy_kJ_per_mol": 30.3, "entropy_at_298_K_J_per_mol_K": 575, "strongest_harmonic_infrared_bands_[cm⁻¹,km/mol]": [[203, 41], [358, 109], [400, 161], [427, 125], [446, 169]], "atoms_Å": "Mo 0.000 0.000 0.000; Cl -1.543 -0.791 -1.400; Cl 1.563 1.322 -0.880; Cl -1.488 2.166 0.064; Cl 1.239 -1.875 0.206; Mo -1.949 2.263 2.328; Cl -0.417 3.068 3.731; Cl -3.501 0.927 3.206; Cl -0.447 0.107 2.268; Cl -3.207 4.124 2.118"}}, {"species": "MoCl4", "name": "molybdenum tetrachloride", "formula": "Cl4Mo", "spin": "triplet", "⟨S²⟩_in_ωB97M-V": 2.01, "spins_tried": ["singlet", "triplet"], "electronic_energies_of_other_low_spins_over_this_one_kJ_per_mol": {"broken-symmetry singlet (a mixture of spins, with ⟨S²⟩ = 1.00 in ωB97M-V)": {"ωB97M-V": 30.9, "PBE0-D3(BJ)": 34.4, "r²SCAN-D4": 39.8, "ωB97M(2)": 31.2}}, "starts_relaxed": {"by the learned potential": 22, "by DFT, until clearly higher": 10}, "in_PBE0-D3(BJ)": {"bonds_to_the_centre": [{"ligand": "Cl", "count": 4, "distances_Å": {"Mo–Cl": 2.228}, "bond_order": 1.01, "relaxed_force_constant_N_per_m": 279, "ligand's_intrinsic_charge_e": -0.28}], "angles_degrees": {"Cl–Mo–Cl": [109, 110]}, "centre's_charge_e": {"intrinsic": 1.14, "Bader": 1.87}, "centre's_intrinsic_spin_population": 1.71, "dipole_moment_D": 0.0, "highest_filled_level_eV": -7.31, "orbital_gap_eV": 3.83, "zero_point_energy_kJ_per_mol": 13.1, "entropy_at_298_K_J_per_mol_K": 372, "strongest_harmonic_infrared_bands_[cm⁻¹,km/mol]": [[439, 296]], "atoms_Å": "Mo 0.000 0.000 0.000; Cl -0.144 1.817 -1.281; Cl -1.178 0.308 1.866; Cl 2.133 -0.372 0.525; Cl -0.811 -1.754 -1.109"}}], "notes_on_the_results": {"doubts": ["In ωB97M-V the broken-symmetry singlet (a mixture of spins, with ⟨S²⟩ = 2.02 in ωB97M-V) of [MoCl4]2 is only 2 kJ/mol higher, which is too little to be sure of its spin."], "remarks": ["The dimer is bridged by 2 Cl."]}, "run_times": ["search over shapes, conformers and spins, with the learned potential OrbMol-v2, 2 runs (5 to 10 atoms): 20 to 80 s each on 4 vCPUs (AMD EPYC, Intel Xeon).", "PBE0-D3(BJ) relaxations and vibrations, in the DFT code (10 atoms): 2,730 s on 16 vCPUs (AMD EPYC).", "single points in four functionals, with PBE0's charges and bond orders, in the DFT code, 2 runs (10 atoms): 354 to 825 s each on 8 vCPUs (AMD EPYC).", "PBE0-D3(BJ) relaxations and vibrations, in the DFT code (5 atoms): 2,318 s on 4 vCPUs (AMD EPYC).", "single points in four functionals, with PBE0's charges and bond orders, in the DFT code, 2 runs (5 atoms): 84 to 194 s each on 4 vCPUs (AMD EPYC).", "PBE0 single points without and with spin–orbit coupling, in the DFT code (10 atoms): 249 s on 8 vCPUs (AMD EPYC).", "CCSD(T) in a triple-zeta basis, and MP2 in a quadruple-zeta one, in the DFT code (10 atoms): 104 s on one H200.", "PBE0 single points without and with spin–orbit coupling, in the DFT code (5 atoms): 93 s on 4 vCPUs (AMD EPYC).", "CCSD(T) in a triple-zeta basis, and MP2 in a quadruple-zeta one, in the DFT code (5 atoms): 303 s on 8 vCPUs (AMD EPYC)."]}